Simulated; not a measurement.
{"property": "XPS core-level shifts at a defect", "host": "α-quartz SiO₂", "formula": "SiO2", "space_group": "P3_221", "defect": "Zr on a site of Si next to a vacancy of O", "symbol": "Zr_Si–v_O(0)", "charge": 0, "series": ["Core-level shifts of Zr in α-quartz SiO₂", "Core-level shifts of the host's atoms around a guest on a site of Si next to a vacancy of O in α-quartz SiO₂"], "method": "Every value is calculated by DFT, and not measured, in the plane-wave PAW program VASP 6.6.1. The cell has 144 sites, on a lattice from r²SCAN in our DFT code, with one mean-value k-point, a cutoff of 410 eV and the PAW files O, Si_GW and Zr_sv. The start is the lowest state of this charge in an earlier search of many sites, shapes and spins, in r²SCAN and HSE06. Its relaxation is in the meta-GGA r²SCAN, as a closed shell. That state's bonds, charges and core levels are used to choose at most three atoms, within 5.5 Å of the defect. On that structure, r²SCAN, the screened hybrid HSE06 and the GGA PBEsol give each one's binding energy as the difference of two total energies (ΔSCF), without and with a whole core hole. Its electron leaves the cell, the valence electrons relax, and the atoms and the other core electrons are held. The hole has no spin, and there is no spin–orbit coupling. Such an energy holds a constant of the PAW file, so only its shift is given, from a reference in the same supercell. Our own code aligns each cell with the perfect one by its far atoms' core levels, and takes out the potential of a charged defect's images, as Kumagai and Oba's point charges (Phys. Rev. B 89, 195205) in the crystal's calculated static permittivity. Bader charges are from critic2, with the smooth valence density summed in the whole density's basins, so they can differ from all-electron ones. The warm-ups start from neutral atoms' density, which in a charged cell draws a harmless warning from VASP's mixer (BRMIX).", "definitions": "A positive shift is to a higher binding energy. It's that between two peaks of one sample, with one Fermi level, in the limit of few defects. A defect that moves the Fermi level also moves all the peaks together, which isn't counted. A charged defect's own potential is counted, with no screening by free carriers or by a nearby defect of the other sign. The initial-state part is from the Kohn–Sham core level in the ground state, and the screening part is the rest, which is negative where the electrons screen the hole better than at the reference. The final state is the one that an SCF with a closed shell reached, and there are no satellites, widths or intensities. Few atoms lie beside a dilute defect, so a shift doesn't show that its peak could be seen. A small v is a vacancy.", "lab_check": "This method missed its lab check, whose mark was a mean miss of 25%. On 36 shifts of a host's atom with one or two known bonds changed, r²SCAN's mean miss was 0.63 eV, or 56% of the measured shifts' mean size (59% in HSE06 and 52% in PBEsol). Of the 34 that were measured at 0.3 eV or more, it gave 33 the right sign and 1 almost no shift, but it gave the smaller shift of Si–H in silicon the wrong sign. All are lines of O, C, Si, Ge or As, so no metal's line was checked, and none was measured at a lone defect in a bulk crystal. They are of the same bond at a surface, at an interface or in a film, where its strain, screening and charge differ. Our shift was too large in 13 of the 14 where our defect was charged (mostly O–H), and too small in 15 of the 22 where it was neutral. On 6 shifts between two forms of a guest, mostly in heavily doped or implanted samples, r²SCAN's mean miss was 2.55 eV (89%), with every sign right. Most of that miss is from two shifts in SiO₂ between forms of opposite charge, which it made about 2.5 times too large.", "known_error": "In our tests in r²SCAN, a cell about twice as large moved 35 shifts at 16 charged defects by a mean 0.02 eV (1.5% of their mean size) and at most 0.08, and 12 shifts at 6 neutral ones by a mean 0.04 eV (6%) and at most 0.15, at a deep defect in silicon. A cutoff of 600 eV with harder PAW files for the light elements moved 20 shifts by a mean 0.01 eV (0.7%). Like atoms' core levels in the perfect cells differ by up to 0.04 eV, and mostly by under 0.01, so a shift of under 0.1 eV means little. Searching 61 defects again, with three times the random moves, found a lower state at 7 of their 183 stable charges (4%).", "notes": ["Any electrons in the empty site are counted in its neighbours' Bader charges, and can be shared out unevenly among like atoms, so only their sum is reliable.", "In our tests on a few gas molecules, the frozen core of this PAW file for Si made Si 2p shifts about 10% larger than all-electron ΔSCF's in PySCF with bonds to F or Cl, and about 20% with bonds to O."], "lines": [{"line": "Zr 3d", "atom": "Zr1", "which": "the defect's own Zr", "neighbours_in_r²SCAN": "3 O at 1.92 to 1.94 Å", "Bader_charge_in_r²SCAN_e": 2.41, "against": "the line of Zr_Si(0) in the same crystal", "shift_eV": {"r²SCAN": -0.21, "HSE06": -0.24, "PBEsol": -0.16}, "agreement_between_methods": "The three methods agree on the sign. They span 0.08 eV, or 39% of their mean size.", "parts_in_r²SCAN_eV": {"initial_state": 0.22, "screening": -0.43}, "alignment_and_images_included_in_r²SCAN_eV": -0.03, "reference_sites_in_r²SCAN": [{"neighbours": "4 O at 1.93 to 1.94 Å", "Bader_charge_e": 2.63}]}, {"line": "O 1s", "atom": "O3", "which": "the O whose bonds the defect changes most, or one of several such, which is on or near a site of its own, 1.9 Å from the nearest part of the defect", "neighbours_in_r²SCAN": "1 Si at 1.61 Å and 1 Zr at 1.92 Å", "Bader_charge_in_r²SCAN_e": -1.42, "against": "the line of O in the perfect crystal", "shift_eV": {"r²SCAN": -0.89, "HSE06": -0.87, "PBEsol": -0.81}, "agreement_between_methods": "The three methods agree on the sign. They span 0.08 eV, or 9% of their mean size.", "parts_in_r²SCAN_eV": {"initial_state": -0.15, "screening": -0.74}, "alignment_and_images_included_in_r²SCAN_eV": 0.04, "reference_sites_in_r²SCAN": [{"neighbours": "2 Si at 1.61 to 1.62 Å", "Bader_charge_e": -1.62}]}, {"line": "Si 2p", "atom": "Si2", "which": "the Si whose bonds the defect changes most, or one of several such, which is on or near a site of its own, 1.5 Å from the nearest part of the defect", "neighbours_in_r²SCAN": "3 O at 1.65 to 1.66 Å", "Bader_charge_in_r²SCAN_e": 1.99, "against": "the line of Si in the perfect crystal", "shift_eV": {"r²SCAN": -1.64, "HSE06": -1.59, "PBEsol": -1.49}, "agreement_between_methods": "The three methods agree on the sign. They span 0.15 eV, or 10% of their mean size.", "parts_in_r²SCAN_eV": {"initial_state": -0.97, "screening": -0.67}, "alignment_and_images_included_in_r²SCAN_eV": 0.04, "reference_sites_in_r²SCAN": [{"neighbours": "4 O at 1.61 to 1.62 Å", "Bader_charge_e": 3.23}]}], "structure_in_r²SCAN": {"shape": "One Zr lies 0.30 Å from a 4-fold site of Si, with 3 O at 1.92 to 1.94 Å. A 2-fold site of O is empty, 1.35 Å from the Zr.", "largest_force_eV_per_Å": 0.03, "triplet_above_the_closed_shell_at_this_structure_and_k_point_eV": 3.02, "nearest_and_most_shifted_atoms": {"columns": "atom, x, y and z (Å from the defect's middle), Bader charge (e), and initial-state shift (eV; O 1s, Si 2p and Zr 3d) from its own site in the perfect crystal, or for one of the defect's own atoms from its reference", "rows": ["Zr1 -0.618 -0.035 -0.265 +2.41 +0.22", "Si2 1.579 -0.412 1.375 +1.99 -0.97", "O3 -1.890 -0.694 1.013 -1.42 -0.15", "O4 -0.655 -1.345 -1.676 -1.43 -0.19", "O5 -1.287 1.597 -1.064 -1.44 -0.22", "O6 3.099 -0.677 0.804 -1.62 -0.25", "O7 1.121 -1.854 2.047 -1.62 -0.31", "O8 1.704 0.630 2.649 -1.63 -0.30", "O9 1.681 0.556 -2.753 -1.63 +0.32", "Si10 -2.355 1.947 -2.228 +3.22 -0.15", "Si11 0.227 -2.552 -2.264 +3.22 -0.17", "Si12 -3.396 -0.458 1.529 +3.22 -0.17", "O13 -1.417 2.340 2.012 -1.62 +0.25", "O14 3.591 1.193 -1.032 -1.62 +0.01", "O15 1.137 -3.127 -1.058 -1.62 -0.03", "O16 0.576 3.472 0.768 -1.62 +0.12"]}, "references": {"Zr_Si(0)": "One Zr lies on a 4-fold site of Si, with 4 O at 1.93 to 1.94 Å."}, "primitive_cell_Å": ["4.9192 0.0000 0.0000", "-2.4596 4.2602 0.0000", "0.0000 0.0000 5.4160"], "supercell_matrix": [[-2, 1, 0], [-2, -3, 0], [2, 1, 2]], "nearest_image_Å": 13}, "run_times": ["r²SCAN relaxation in VASP, with core levels and a triplet's single point, 2 runs (143 to 144 atoms): 1,075 to 1,239 s each on 16 vCPUs (AMD EPYC, Intel Xeon).", "r²SCAN relaxation of the perfect cell in VASP, with core levels and Bader charges (144 atoms): 271 s on 16 vCPUs (Intel Xeon).", "r²SCAN single point in VASP, and its Bader charges in critic2, 3 runs (143 to 144 atoms): 156 to 191 s each on 16 vCPUs (AMD EPYC, Intel Xeon).", "r²SCAN single points without a core hole and with each, in VASP, from a semilocal warm-up, 4 runs (143 to 144 atoms): 248 to 1,035 s each on 16 vCPUs (AMD EPYC, Intel Xeon).", "HSE06 single point without a core hole, in VASP, from a semilocal warm-up, 3 runs (143 to 144 atoms): 608 to 1,157 s each on 16 vCPUs (AMD EPYC).", "HSE06 single point with a core hole, in VASP, from a semilocal warm-up, 6 runs (143 to 144 atoms): 639 to 1,044 s each on 16 vCPUs (AMD EPYC).", "PBEsol single points without a core hole and with each, in VASP, from a semilocal warm-up, 4 runs (143 to 144 atoms): 152 to 345 s each on 16 vCPUs (AMD EPYC).", "PBEsol single point without a core hole, in VASP, from a semilocal warm-up (144 atoms): 74 s on 16 vCPUs (Intel Xeon)."]}